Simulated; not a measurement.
{"material": "amorphous SiO₂/largely crystalline HfO₂ with an oxide layer of 75% W and 25% Yb", "family": "dipole layers between amorphous silica and largely crystalline hafnia", "design": {"dopant": "W", "codopant": "Yb", "share": 25}, "added_cations_1e14_per_cm2": {"W": 5.44, "Yb": 1.81}, "method": "Learned potentials made this structure. NEP89 quenched the two films, and PET-MAD relaxed them, and then, with every mass set to 25 u, melted the middle of the stack at 5000 K, held it at 3200 K for 4.5 ps, cooled it to 1400 K in 9 ps and then to 100 K, and relaxed it. r²SCAN in VASP at 420 eV (PAW, Γ point, dipole correction) then relaxed it for up to 12 steps, towards 0.12 eV/Å. Atoms tagged 0 stayed where the potentials put them, and those tagged 2 moved as one body. A threshold shift is the vacuum step of a blank, which is the same stack with a layer of HfO₂, less this stack's. The learned potential is poor for open 4f shells, so it melted Lu in place of Yb, and only the DFT relaxation tells the two apart. There Yb is trivalent, with its 4f electrons held in the core, so their levels are left out of the gap. Our DFT code has no PAW file of Eu, Gd or Yb with 4f in the core, so VASP calculated these cells. The undoped ones are our DFT code's.", "check_against_measurements": "This method missed its check: for six elements, differences between mean shifts were 0.32 V off, where 0.25 was allowed and predicting no change gives 0.44. That supports a large change's direction, and not its size. The other quantities are unchecked. No measured shift was compared for W. No measured shift was compared for Yb.", "limits": "There is no silicon channel, gate metal or fixed charge, and the layer was put at the interface by hand. The potentials have no explicit long-range electrostatics. PET-MAD's energies favour large dipoles more than r²SCAN's do, so it probably exaggerates differences between layers. The slab's free faces can set its gap. The melt's height is fixed by an assumed volume for each oxide, which the added thickness mostly repeats.", "note": "This is one small glass. Its step scatters from glass to glass by 0.6 to 1.2 V, depending on the layer, so only the mean of many is a prediction. A state's shares are of its weight inside VASP's PAW spheres, and another division would give other shares.", "zero_of_the_shifts": "The blank only adds HfO₂ to HfO₂, which should shift nothing, yet its vacuum step lies 0.26 ± 0.05 V from that of the stack with no layer, for an unknown cause. So the zero of these shifts is unsure by about that much, and those from the blank were mostly more negative than the measured ones. This layer's mean shift is negative from the blank and positive from the stack with no layer, so the calculation doesn't show which way it moves a threshold.", "threshold_shift_of_all_cells_V": {"mean": -0.183, "standard_error": 0.09, "cells": 126, "mean_from_the_stack_with_no_layer": 0.083}, "r2SCAN": {"vacuum_step_hafnia_less_silica_eV": 1.969, "slab_gap_eV": 2.013, "highest_filled_state_shares": {"O": 0.94, "Si": 0.0, "Hf": 0.06, "Yb": 0.0, "W": 0.0}, "lowest_empty_state_shares": {"O": 0.62, "Si": 0.38, "Hf": 0.0, "Yb": 0.0, "W": 0.0}, "threshold_shift_V": -3.591, "largest_force_left_eV_per_angstrom": 0.241, "dopants": {"W": {"effective_coordination_number": 4.43, "oxygen_bond_angstrom": 1.829, "share_of_its_oxygens_on_Si": 0.04, "share_of_its_oxygens_on_Hf": 0.64}, "Yb": {"effective_coordination_number": 4.82, "oxygen_bond_angstrom": 2.162, "share_of_its_oxygens_on_Si": 0.3, "share_of_its_oxygens_on_Hf": 0.6}}, "Si_O_Si_bridges": 44, "oxygens_on_one_Si": 6, "O_O_bonds": 0}, "structure_from_the_learned_potentials": {"cell_angstrom": [10.5, 10.5, 30.0], "elements": "O Si O Si O O O Si Si Si Si O O O O O O O Si O O O O O O O O Si Si O O O Si Si Si Si O O O O O Si O Si Si O O Si O O O Si Si Si O O Si O O O O O O O O O O Si Si O O Si O O O O Hf O Hf O Hf O O O O O O O Hf O O O O Hf O Hf Hf Hf Hf Hf O O O O O O O O Hf Hf O O O O O O O O Hf Hf O O Hf O Hf O O Hf O Hf O Hf O O Hf O Hf O Hf Hf O Hf O O Yb O O W O O W O O O W O O O W O Yb O O O O O O W O O O W O", "tags": "11100011011101111000110011011101001011001111000111100000000100000100000112211211111112122112122122112222121111211122211212222222211211212212112211111111111111111111111111111", "positions_angstrom": [[8.268, 5.676, 12.001], [1.807, 3.097, 10.874], [6.704, 2.439, 9.813], [8.991, 2.382, 6.244], [5.299, 9.043, 7.143], [9.316, 6.219, 5.158], [0.378, 2.4, 11.03], [5.854, 7.762, 12.92], [4.609, 7.704, 7.726], [2.076, 5.567, 12.347], [6.812, 2.452, 11.455], [1.459, 8.974, 11.944], [9.418, 9.768, 7.506], [8.952, 1.073, 9.624], [7.08, 5.388, 9.66], [2.985, 6.478, 11.275], [4.283, 5.181, 9.475], [3.86, 3.095, 8.032], [1.38, 1.75, 6.603], [6.755, 5.609, 5.151], [2.407, 3.982, 12.062], [4.523, 7.737, 9.352], [10.026, 8.776, 5.157], [5.055, 3.831, 5.892], [6.274, 3.961, 11.817], [6.263, 6.598, 13.904], [8.08, 2.36, 7.598], [4.304, 6.525, 10.403], [9.653, 6.262, 11.363], [9.548, 7.83, 11.692], [10.437, 7.407, 7.356], [5.962, 1.251, 12.015], [5.292, 5.45, 5.824], [2.692, 6.386, 6.175], [3.024, 1.389, 9.039], [8.342, 5.941, 8.784], [5.664, 6.581, 11.454], [9.629, 5.792, 9.769], [0.071, 2.704, 6.517], [8.96, 0.892, 5.54], [1.91, 3.999, 9.502], [9.546, 1.444, 11.102], [0.53, 5.669, 11.895], [0.029, 9.067, 11.274], [9.948, 10.167, 6.008], [8.339, 5.241, 7.343], [8.464, 3.611, 5.325], [7.603, 1.505, 8.858], [2.488, 1.955, 20.047], [9.888, 0.007, 11.72], [3.741, 1.601, 16.555], [4.161, 2.634, 6.51], [5.199, 0.071, 7.658], [8.218, 5.172, 5.724], [0.951, 0.298, 6.005], [2.693, 2.35, 5.838], [10.4, 7.28, 5.725], [2.547, 5.174, 7.268], [3.906, 0.121, 8.637], [10.481, 8.864, 9.625], [8.208, 7.57, 8.625], [5.4, 6.366, 7.191], [3.919, 6.022, 5.141], [6.625, 0.3, 8.366], [1.715, 1.569, 8.167], [2.915, 1.877, 10.525], [4.995, 1.237, 6.532], [9.597, 8.398, 8.356], [3.162, 4.442, 8.596], [3.12, 7.67, 7.069], [1.366, 6.71, 5.324], [6.888, 5.333, 11.275], [8.398, 2.311, 11.84], [1.852, 9.666, 24.855], [1.853, 6.169, 24.859], [10.276, 0.74, 18.827], [5.702, 0.032, 13.562], [1.85, 2.666, 24.855], [4.404, 7.846, 20.766], [0.257, 6.247, 21.251], [4.133, 0.806, 20.659], [0.569, 4.356, 19.369], [5.341, 2.359, 20.961], [10.435, 6.132, 16.972], [0.219, 9.69, 21.17], [4.257, 4.419, 22.845], [1.984, 10.313, 17.764], [9.506, 4.424, 22.844], [3.003, 7.917, 24.431], [3.396, 8.187, 17.522], [8.16, 8.029, 19.097], [9.51, 7.916, 22.846], [2.996, 9.456, 20.446], [2.999, 0.917, 24.428], [6.778, 0.919, 23.042], [6.858, 9.741, 19.469], [0.417, 9.667, 23.326], [5.668, 6.168, 23.33], [4.019, 10.021, 16.925], [9.54, 7.957, 20.744], [9.503, 0.923, 22.843], [1.532, 4.419, 23.041], [9.543, 9.671, 24.794], [9.541, 2.671, 24.795], [3.034, 6.888, 19.604], [9.545, 6.168, 24.801], [5.483, 9.692, 21.166], [7.673, 6.186, 17.519], [1.992, 8.606, 18.972], [9.572, 4.613, 20.784], [6.782, 4.42, 23.039], [5.667, 10.23, 15.695], [10.22, 2.642, 21.175], [1.154, 2.441, 17.425], [4.253, 0.918, 22.845], [7.104, 6.168, 24.858], [4.294, 9.669, 24.803], [3.043, 9.86, 15.232], [9.181, 7.634, 17.34], [8.248, 0.919, 24.427], [8.206, 9.594, 20.98], [4.294, 6.166, 24.799], [8.253, 7.918, 24.429], [1.537, 7.918, 23.039], [2.999, 4.416, 24.429], [7.101, 2.67, 24.856], [6.784, 7.917, 23.041], [5.664, 2.67, 23.329], [7.103, 9.667, 24.856], [9.42, 0.789, 20.718], [3.925, 1.156, 13.65], [5.665, 9.667, 23.33], [7.67, 1.173, 19.682], [7.472, 9.934, 17.442], [0.414, 2.669, 23.326], [7.438, 4.587, 15.31], [8.251, 4.419, 24.429], [1.528, 0.918, 23.039], [3.978, 6.099, 17.85], [0.416, 6.169, 23.329], [3.161, 4.16, 18.402], [6.908, 6.196, 19.521], [4.259, 7.924, 22.848], [4.291, 2.668, 24.798], [6.366, 2.923, 19.175], [2.605, 5.673, 16.431], [6.838, 9.002, 12.754], [2.814, 1.618, 15.023], [4.474, 8.569, 13.113], [5.484, 4.987, 18.71], [7.324, 0.841, 16.257], [7.916, 4.221, 19.684], [5.319, 6.458, 16.379], [2.554, 3.282, 14.739], [1.809, 3.182, 18.892], [9.111, 1.303, 16.46], [2.452, 6.241, 13.735], [8.286, 7.511, 15.496], [1.052, 6.018, 15.518], [1.063, 0.97, 15.377], [2.39, 8.485, 13.744], [10.133, 9.422, 16.761], [0.149, 7.928, 18.961], [5.64, 7.915, 19.153], [7.296, 0.999, 14.428], [0.81, 7.719, 14.977], [0.26, 4.834, 14.559], [0.273, 0.539, 17.084], [5.595, 6.3, 21.196], [8.316, 6.302, 20.96], [6.522, 2.171, 17.054], [6.992, 6.19, 15.681], [4.992, 0.323, 18.833]]}, "structure_after_r2SCAN": {"cell_angstrom": [10.5, 10.5, 30.0], "elements": "O Si O Si O O O Si Si Si Si O O O O O O O Si O O O O O O O O Si Si O O O Si Si Si Si O O O O O Si O Si Si O O Si O O O Si Si Si O O Si O O O O O O O O O O Si Si O O Si O O O O Hf O Hf O Hf O O O O O O O Hf O O O O Hf O Hf Hf Hf Hf Hf O O O O O O O O Hf Hf O O O O O O O O Hf Hf O O Hf O Hf O O Hf O Hf O Hf O O Hf O Hf O Hf Hf O Hf O O Yb O O W O O W O O O W O O O W O Yb O O O O O O W O O O W O", "tags": "11100011011101111000110011011101001011001111000111100000000100000100000112211211111112122112122122112222121111211122211212222222211211212212112211111111111111111111111111111", "positions_angstrom": [[8.266, 5.609, 11.98], [1.793, 3.059, 10.889], [6.66, 2.337, 9.884], [8.991, 2.382, 6.244], [5.299, 9.043, 7.143], [9.316, 6.219, 5.158], [0.363, 2.364, 11.018], [5.748, 7.578, 13.039], [4.609, 7.704, 7.726], [2.075, 5.497, 12.36], [6.763, 2.362, 11.545], [1.448, 8.889, 11.924], [9.418, 9.768, 7.506], [8.962, 1.085, 9.618], [7.087, 5.365, 9.654], [2.963, 6.4, 11.246], [4.3, 5.172, 9.44], [3.86, 3.095, 8.032], [1.38, 1.75, 6.603], [6.755, 5.609, 5.151], [2.414, 3.92, 12.069], [4.507, 7.713, 9.348], [10.026, 8.776, 5.157], [5.055, 3.831, 5.892], [6.254, 3.901, 11.809], [6.07, 6.32, 13.918], [8.08, 2.36, 7.598], [4.299, 6.495, 10.41], [9.651, 6.207, 11.36], [9.523, 7.781, 11.642], [10.437, 7.407, 7.356], [5.908, 1.198, 12.175], [5.292, 5.45, 5.824], [2.692, 6.386, 6.175], [3.011, 1.371, 9.054], [8.342, 5.941, 8.784], [5.649, 6.503, 11.433], [9.636, 5.766, 9.747], [0.071, 2.704, 6.517], [8.96, 0.892, 5.54], [1.923, 3.961, 9.503], [9.533, 1.405, 11.123], [0.541, 5.622, 11.854], [0.021, 9.014, 11.27], [9.948, 10.167, 6.008], [8.339, 5.241, 7.343], [8.464, 3.611, 5.325], [7.598, 1.504, 8.881], [2.258, 1.566, 20.118], [9.886, -0.042, 11.702], [3.468, 1.194, 16.686], [4.161, 2.634, 6.51], [5.199, 0.071, 7.658], [8.218, 5.172, 5.724], [0.951, 0.298, 6.005], [2.693, 2.35, 5.838], [10.4, 7.28, 5.725], [2.547, 5.174, 7.268], [3.906, 0.121, 8.637], [10.489, 8.856, 9.61], [8.208, 7.57, 8.625], [5.4, 6.366, 7.191], [3.919, 6.022, 5.141], [6.625, 0.3, 8.366], [1.715, 1.569, 8.167], [2.899, 1.834, 10.54], [4.995, 1.237, 6.532], [9.597, 8.398, 8.356], [3.162, 4.442, 8.596], [3.12, 7.67, 7.069], [1.366, 6.71, 5.324], [6.871, 5.274, 11.279], [8.368, 2.228, 11.873], [1.516, 9.157, 24.951], [1.517, 5.659, 24.955], [9.988, 0.179, 18.942], [5.564, -0.158, 13.643], [1.514, 2.157, 24.952], [4.071, 7.369, 20.871], [-0.084, 5.748, 21.342], [3.807, 0.328, 20.803], [0.217, 3.922, 19.458], [5.039, 1.844, 21.084], [10.047, 5.914, 16.83], [-0.103, 9.176, 21.27], [3.921, 3.909, 22.942], [1.744, 9.888, 17.889], [9.171, 3.915, 22.941], [2.667, 7.408, 24.527], [3.124, 7.814, 17.654], [7.794, 7.538, 19.266], [9.174, 7.407, 22.942], [2.687, 9.004, 20.535], [2.663, 0.408, 24.524], [6.442, 0.41, 23.138], [6.553, 9.261, 19.63], [0.081, 9.157, 23.422], [5.332, 5.659, 23.426], [3.789, 9.624, 17.111], [9.213, 7.448, 20.86], [9.168, 0.414, 22.939], [1.196, 3.909, 23.137], [9.207, 9.161, 24.89], [9.205, 2.162, 24.892], [2.694, 6.46, 19.681], [9.209, 5.659, 24.897], [5.159, 9.191, 21.263], [7.354, 5.776, 17.59], [1.663, 8.157, 19.088], [9.233, 4.12, 20.903], [6.446, 3.91, 23.136], [5.438, 9.857, 15.766], [9.909, 2.14, 21.25], [0.827, 1.978, 17.548], [3.917, 0.409, 22.942], [6.768, 5.659, 24.955], [3.958, 9.16, 24.899], [2.844, 9.481, 15.403], [8.774, 7.338, 17.476], [7.913, 0.41, 24.523], [7.89, 9.112, 21.104], [3.958, 5.656, 24.895], [7.917, 7.408, 24.526], [1.201, 7.408, 23.136], [2.664, 3.907, 24.526], [6.765, 2.161, 24.953], [6.448, 7.408, 23.138], [5.328, 2.16, 23.425], [6.767, 9.158, 24.952], [9.115, 0.288, 20.835], [3.692, 0.685, 13.709], [5.329, 9.158, 23.426], [7.372, 0.683, 19.788], [7.24, 9.407, 17.573], [0.078, 2.159, 23.422], [7.178, 4.246, 15.292], [7.915, 3.91, 24.525], [1.192, 0.408, 23.135], [3.687, 5.717, 17.936], [0.08, 5.66, 23.426], [2.793, 3.805, 18.38], [6.574, 5.716, 19.65], [3.923, 7.414, 22.944], [3.955, 2.158, 24.894], [6.04, 2.435, 19.291], [2.275, 5.454, 16.482], [6.733, 8.816, 12.846], [2.577, 1.179, 15.124], [4.359, 8.379, 13.148], [5.153, 4.546, 18.776], [7.08, 0.37, 16.407], [7.567, 3.747, 19.799], [4.975, 6.01, 16.395], [2.325, 2.837, 14.75], [1.5, 2.788, 18.988], [8.863, 0.859, 16.614], [2.448, 6.11, 13.755], [7.883, 7.252, 15.631], [0.778, 5.826, 15.488], [0.828, 0.528, 15.453], [2.271, 8.317, 13.781], [9.917, 8.96, 16.805], [-0.203, 7.485, 19.041], [5.284, 7.421, 19.235], [7.136, 0.67, 14.581], [0.587, 7.496, 14.81], [0.167, 4.623, 14.402], [0.039, 0.083, 17.203], [5.267, 5.83, 21.278], [7.989, 5.799, 21.068], [6.257, 1.704, 17.19], [6.688, 5.821, 15.776], [4.708, -0.125, 18.955]]}, "run_times": ["melt and quench of 2 cells with the learned potential PET-MAD, 64 runs (173 atoms): 2,274 to 6,916 s each on 4 vCPUs (AMD EPYC, Intel Xeon).", "r²SCAN relaxation in VASP, 128 runs (173 atoms): 1,358 to 14,206 s each on 16 vCPUs (AMD EPYC, Intel Xeon).", "HSE06 single point in VASP, 4 runs (173 atoms): 2,264 to 3,886 s each on 16 vCPUs (AMD EPYC, Intel Xeon)."]}